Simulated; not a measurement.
{"formula": "AcSbO2Se", "space_group": "Cmcm", "property": "refractive index and optical absorption", "method": {"name": "r²SCAN by independent particles, moved to HSE06's gap, without excitons, local fields, phonons or spin–orbit coupling", "program": "dft", "known_error": "In our tests on 54 crystals with direct gaps over 1.2 eV, it missed the refractive index measured below the gap by 3% on average, while Abbe numbers were about a quarter too high, and absorption near the edge was often only half the measured."}, "notes": ["If p, d or f levels of Sb form a band edge, spin–orbit coupling mixes them, which can brighten a weak or forbidden transition, though not one that parity forbids, and can shrink the spread between polarisations.", "The onsets share the error of HSE06's gap. In our tests on 150 semiconductors to which it gave 1 to 4 eV, HSE06 missed the measured gap by 0.3 eV on average, and was up to about 1 eV too narrow in ionic ones.", "Coordinates of k are in the reciprocal axes of the conventional cell.", "The remaining notes are on the crystal's structure and ground state.", "The gap in r²SCAN is typically 20 to 30% too narrow, by our tests."], "caution": "Some of these results are doubtful; see the notes after them.", "structure": {"cell": {"a": 5.698, "b": 12.5, "c": 5.562}, "sites": [["Ac", "4c", 0, 0.129, 0.25], ["Sb", "4c", 0, 0.4232, 0.25], ["O", "8e", 0.2735, 0, 0], ["Se", "4c", 0, 0.7532, 0.25]], "relaxed_in": "r²SCAN", "starting_structure": "a calculated one from the Alexandria database"}, "values": {"refractive_index_at_long_wavelengths": 2.5, "electronic_permittivity": 6.23, "refractive_index_at_589_nm": 2.64, "refractive_index_at_589_nm_by_polarisation": {"along a": 2.7, "along b": 2.53, "along c": 2.68}, "birefringence_at_long_wavelengths": 0.134, "birefringence_at_589_nm": 0.164, "abbe_number": 14, "onset_of_direct_absorption_at_1_per_μm_eV": 3.33, "onset_above_band_gap_eV": 0.23, "onset_of_direct_absorption_at_10_per_μm_eV": 3.91, "direct_absorption_at_589_nm_per_μm": 0, "efficiency_of_an_ideal_solar_cell_0.5_μm_thick_by_direct_absorption_percent": 2.0}, "ground_state": {"method": "r²SCAN", "program": "dft", "energy_above_hull_meV_per_atom": 0, "magnetic_order": "none"}, "notes_on_the_results": {"notes": ["Every transition is moved up by 0.45 eV, which makes the least direct gap 3.20 eV, as in HSE06. The band gap in HSE06 is 3.09 eV, and without phonons nothing is absorbed between the two.", "The transition across r²SCAN's least direct gap, at the zone-boundary point k = (0, 1, 0), is forbidden or nearly so: its Kane energy 2|p|²/m is under 0.01 eV. The first transition at that point whose mean Kane energy is 1 eV or more lies 0.85 eV higher.", "Some polarisation reaches 1 per μm at 3.31 eV, and at 3.65 eV all of them do, a spread of 0.34 eV. By axis, it is first reached at 3.31 eV along a, 3.51 eV along b and 3.65 eV along c.", "Up to 10 eV, the mean ε₂, smoothed by 0.1 eV, has a peak of 12 at 4.9 eV.", "Sunlight (AM1.5G) offers 1.4 mA/cm² above the band gap of 3.09 eV, of which a film 500 nm thick on a mirror, with no reflection at its front, absorbs 0.8 by direct transitions. With only the radiative loss of a perfect absorber with that gap, a film's efficiency would be 2.0%.", "Spin–orbit coupling, which is left out, narrows the least direct gap by 0.11 eV, and may move the onsets by as much."]}, "run_times": {"this_property": ["HSE06 single point with band energies (10 atoms, 48 k-points, bands at 6 k-points): 15 s on 16 vCPUs (AMD EPYC).", "r²SCAN single point with independent-particle optics, 2 runs (10 atoms, 96 k-points): 16 s (1 k-point for the optics, 43 empty bands) and 5.7 min (63 empty bands, k·p interpolation between the k-points) on 4 vCPUs (AMD EPYC).", "Together these used 28 vCPU-minutes."]}}